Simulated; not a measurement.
{"series": "Na through openings in monolayer InSe", "what_changes": "the opening", "about": "These values are gathered from the members' own records, and the series may have further members that aren't given here. A pair of members is compared in the methods that have both. The methods disagree on it if two put it in opposite orders, each by more than any stated margin, and it's otherwise too close to tell if one is within that margin. Signs are counted likewise. A percentage is null where the mean size is within the margin. Agreement between methods doesn't show that they're right.", "quantities": [{"quantity": "the barrier for one neutral atom to pass through, from where it lands on the upper face (0 where it falls into the opening; a low one can hide a deep trap, as it leaves out the energy to get away), in eV", "methods_and_checks": ["Plane-wave PAW DFT in our DFT code, on a neutral, free-standing sheet. r²SCAN+rVV10 (in TaS₂ and NbS₂, rev-vdW-DF2) relaxed the minima and paths, which the learned potential PET-MAD-S 1.6 proposed, and the other functionals are single points at its structures. The barriers are unchecked, as we found no measured one for a metal's passage through a known opening. Against related measurements, mostly on supported sheets or bulk crystals, r²SCAN+rVV10 missed two of our marks. Taking a top under the free atom's energy plus 0.3 eV as passable, it gave 4 of 5 reported outcomes (3 of them inferred with DFT's help), but not the only one that was blocked, Au at bilayer silica. For K on graphene it gave a binding 46% (0.46 eV) stronger, and a height just over 7% lower, than those on graphite, against marks of 25% and 7%. It met our marks on 6 bond lengths in graphene's holes (1.2% off on average; 4 are EXAFS fits of N-doped carbon powders) and on adatoms' sites and magnetism (5 of 6 right, but not Co's site). The search can miss a lower path or minimum. A second one, with other random starts and twice the effort, moved 5 of 58 random cases' barriers by over 0.1 eV: one down by 0.4 eV (53%), and four up by 8 to 14%. Another learned potential led DFT to a barrier over 0.1 eV lower in 2 of 27 (by 4 to 5%), and to such a deeper minimum in 1 of 28 (by 7% of its binding). Cells about twice as large moved 10 barriers by 0.05 eV on average (1.5% of their mean, but 45% of the smallest), and their binding energies by up to 7%, though the cases that depend most on the k-mesh weren't among them. In 4 cases VASP, on the same structures, differed by up to 0.02 eV in the barrier (at most 8%) and up to 0.13 eV in the binding energy (29% of that one)."], "members": [{"member": "no defect", "note": "The finer k-mesh moved r²SCAN+rVV10's binding energy from 1.56 to 1.28 eV, so it probably depends on the cell's size too. On that mesh the guest leaves a band partly filled, which at this coverage costs an energy that a lone atom wouldn't pay.", "r²SCAN+rVV10": 2.36, "HSE06+rVV10": 2.39, "rev-vdW-DF2": 2.28, "RPBE": 2.43}, {"member": "one Se vacancy in the upper face", "r²SCAN+rVV10": 2.04, "HSE06+rVV10": 2.08, "rev-vdW-DF2": 1.92, "RPBE": 2.08}], "agreement": {"margin": 0.1, "all methods": {"on_each_member's_sign": {"agree": 2, "disagree": 0}, "on_each_pair's_order": {"agree": 1, "disagree": 0}}, "HSE06+rVV10 against r²SCAN+rVV10": {"on_each_member's_sign": {"agree": 2, "disagree": 0}, "on_each_pair's_order": {"agree": 1, "disagree": 0}, "mean_difference": 0.035, "mean_absolute_difference_as_percent_of_the_mean_size": 1.6, "mean_absolute_difference_in_changes_between_members_as_percent_of_their_mean_size": 3.1}, "rev-vdW-DF2 against r²SCAN+rVV10": {"on_each_member's_sign": {"agree": 2, "disagree": 0}, "on_each_pair's_order": {"agree": 1, "disagree": 0}, "mean_difference": -0.1, "mean_absolute_difference_as_percent_of_the_mean_size": 4.5, "mean_absolute_difference_in_changes_between_members_as_percent_of_their_mean_size": 12.5}, "RPBE against r²SCAN+rVV10": {"on_each_member's_sign": {"agree": 2, "disagree": 0}, "on_each_pair's_order": {"agree": 1, "disagree": 0}, "mean_difference": 0.055, "mean_absolute_difference_as_percent_of_the_mean_size": 2.5, "mean_absolute_difference_in_changes_between_members_as_percent_of_their_mean_size": 9.4}}}, {"quantity": "the atom's binding energy in the deepest minimum that was found at the opening with the sheet's atoms in their places, from the free atom (positive where it binds), in eV", "methods_and_checks": ["Plane-wave PAW DFT in our DFT code, on a neutral, free-standing sheet. r²SCAN+rVV10 (in TaS₂ and NbS₂, rev-vdW-DF2) relaxed the minima and paths, which the learned potential PET-MAD-S 1.6 proposed, and the other functionals are single points at its structures. The barriers are unchecked, as we found no measured one for a metal's passage through a known opening. Against related measurements, mostly on supported sheets or bulk crystals, r²SCAN+rVV10 missed two of our marks. Taking a top under the free atom's energy plus 0.3 eV as passable, it gave 4 of 5 reported outcomes (3 of them inferred with DFT's help), but not the only one that was blocked, Au at bilayer silica. For K on graphene it gave a binding 46% (0.46 eV) stronger, and a height just over 7% lower, than those on graphite, against marks of 25% and 7%. It met our marks on 6 bond lengths in graphene's holes (1.2% off on average; 4 are EXAFS fits of N-doped carbon powders) and on adatoms' sites and magnetism (5 of 6 right, but not Co's site). The search can miss a lower path or minimum. A second one, with other random starts and twice the effort, moved 5 of 58 random cases' barriers by over 0.1 eV: one down by 0.4 eV (53%), and four up by 8 to 14%. Another learned potential led DFT to a barrier over 0.1 eV lower in 2 of 27 (by 4 to 5%), and to such a deeper minimum in 1 of 28 (by 7% of its binding). Cells about twice as large moved 10 barriers by 0.05 eV on average (1.5% of their mean, but 45% of the smallest), and their binding energies by up to 7%, though the cases that depend most on the k-mesh weren't among them. In 4 cases VASP, on the same structures, differed by up to 0.02 eV in the barrier (at most 8%) and up to 0.13 eV in the binding energy (29% of that one)."], "members": [{"member": "no defect", "note": "The finer k-mesh moved r²SCAN+rVV10's binding energy from 1.56 to 1.28 eV, so it probably depends on the cell's size too. On that mesh the guest leaves a band partly filled, which at this coverage costs an energy that a lone atom wouldn't pay.", "r²SCAN+rVV10": 1.28, "HSE06+rVV10": 1.19, "rev-vdW-DF2": 1.35, "RPBE": 0.99}, {"member": "one Se vacancy in the upper face", "r²SCAN+rVV10": 2.11, "HSE06+rVV10": 1.99, "rev-vdW-DF2": 1.86, "RPBE": 1.61}], "agreement": {"margin": 0.1, "all methods": {"on_each_member's_sign": {"agree": 2, "disagree": 0}, "on_each_pair's_order": {"agree": 1, "disagree": 0}}, "HSE06+rVV10 against r²SCAN+rVV10": {"on_each_member's_sign": {"agree": 2, "disagree": 0}, "on_each_pair's_order": {"agree": 1, "disagree": 0}, "mean_difference": -0.105, "mean_absolute_difference_as_percent_of_the_mean_size": 6.2, "mean_absolute_difference_in_changes_between_members_as_percent_of_their_mean_size": 3.6}, "rev-vdW-DF2 against r²SCAN+rVV10": {"on_each_member's_sign": {"agree": 2, "disagree": 0}, "on_each_pair's_order": {"agree": 1, "disagree": 0}, "mean_difference": -0.09, "mean_absolute_difference_as_percent_of_the_mean_size": 9.4, "mean_absolute_difference_in_changes_between_members_as_percent_of_their_mean_size": 38.6}, "RPBE against r²SCAN+rVV10": {"on_each_member's_sign": {"agree": 2, "disagree": 0}, "on_each_pair's_order": {"agree": 1, "disagree": 0}, "mean_difference": -0.395, "mean_absolute_difference_as_percent_of_the_mean_size": 23.3, "mean_absolute_difference_in_changes_between_members_as_percent_of_their_mean_size": 25.3}}}]}